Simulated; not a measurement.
{"formula": "V2Au", "space_group": "C2/m", "property": "magnetic ground state among collinear orders", "method": {"name": "r²SCAN", "program": "dft", "known_error": "On metals of V to Ni other than oxides and halides in our tests, it told rightly whether a magnet has a net moment or is an antiferromagnet in 82 of 96, made strong magnets' net moments 14% too large on average, and gave moments to 13 of 22 that have no magnetic order. Its competing phases and elements may have used one too. Put on one zero, their energies agreed within 0.13 meV per atom in nine of ten, but about one magnetic run in fifty ended in another state."}, "notes": ["The moments are spins alone, and a site's is that within a sphere whose radius is about 0.4 of its atom's shortest bond.", "A label such as V1 counts that element's sites, in the structure's order.", "The values with spin–orbit coupling rest on a further run, with no atom moved and the spins started along c. All the others leave it out.", "r²SCAN can give a metal moments that are too large, or that the real one lacks, and can choose the wrong order."], "caution": "Some of these results are doubtful; see the notes after them.", "values": {"magnetic_order": "antiferromagnetic", "kind_of_order_is_decided_in_this_method": true, "net_moment_μB_per_formula_unit": 0.0, "site_moments_μB": {"V1": [1.35, -1.35], "V2": [0.16, -0.16]}, "with_spin_orbit": {"sizes_of_spin_moments_μB": {"V": {"from": 0.14, "to": 1.33}}}, "without_it_on_the_same_k_points": {"sizes_of_spin_moments_μB": {"V": {"from": 0.15, "to": 1.35}}}, "list_of_orders": [{"order": "spins opposed in all of the V1–V1 pairs at 2.74 Å (1.3 μB on only half of the V)", "energy_meV_per_magnetic_atom": -65}, {"order": "spins opposed in all of the V1–V2 pairs at 2.54 Å, none at 2.58 Å and all of the V1–V1 pairs at 2.74 Å", "energy_meV_per_magnetic_atom": -25}, {"order": "spins opposed in none of the V1–V2 pairs at 2.54 Å, all at 2.58 Å and all of the V1–V1 pairs at 2.74 Å (1.0 μB on V)", "energy_meV_per_magnetic_atom": -24}, {"order": "no moments", "energy_meV_per_magnetic_atom": 0}]}, "structure": {"cell": {"a": 9.336, "b": 3.226, "c": 6.228, "beta": 108.3}, "sites": [["V", "4i", 0.0116, 0, 0.225], ["V", "4i", 0.3384, 0, 0.9353], ["Au", "4i", 0.3378, 0, 0.3985]], "relaxed_in": "r²SCAN", "starting_structure": "a calculated one from the Alexandria database"}, "ground_state": {"method": "r²SCAN", "program": "dft", "energy_above_hull_meV_per_atom": 71}, "notes_on_the_results": {"notes": ["By their coarse meshes of k-points, the list's energies can be several meV off.", "Spins are opposed in all of the V1–V1 pairs at 2.74 Å and in all at 3.23 Å. The spins form (111) layers 1.4 Å apart, two up and two down.", "This is the lowest state found from 35 collinear starts. The list's distances and energies, per magnetic atom, are from rougher runs with fewer k-points, on one structure close to the final one. The order that ends lowest has half of V1–V2 at 2.54 Å, half at 2.58 Å and all of V1–V1 at 2.74 Å opposed. With the two compared states relaxed and with the full k-points, this state lies 40 meV per magnetic atom below the state without moments. The list leaves out further states, from −11.8 up. The atoms that count as magnetic here are half of the V.", "In its magnetic order, a distortion strains the crystal by up to 0.4%, which is averaged out in the structure that is given."]}}